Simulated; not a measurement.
{"formula": "CuScTeO6", "space_group": "P4_2nm", "property": "orbital make-up of the electronic states", "method": {"name": "r²SCAN, with Löwdin's projections of the states", "program": "our DFT code", "known_error": "In our tests on 61 crystals, our DFT code and VASP agreed within 0.05 eV on a centre and 1 point on a share nine times in ten, but another choice of orbitals often changes a share by 10 to 60% of itself, and typically moves a centre by 0.1 eV, or by 0.3 for an early metal's d and 0.7 for a metal's p."}, "notes": ["Our DFT code projects the states on free atoms' orbitals, made orthogonal by Löwdin's method, and our own script averages over energy, so counts and shares are approximate.", "A shell's centre is the mean energy of the middle 80% of its filled states, over all its element's atoms, and its marks are the means around their 10% and 90% points. Its count includes its share of the bonds, so a formally empty shell has one too.", "What a shell has below the lowest energy that is counted, as in the 2s bands of N, O and F, is left out, so its count can be short.", "Energies are from the valence-band top, and states are counted down to −12 eV, or −17 for Te 5s. A shell may have gaps between its marks, so its centre is a mean and needn't be a level. Weight in a distant band can pull a mark far out, and the centre too.", "The shares of the highest filled and the lowest empty state are means over any states that are degenerate with them. Those within 0.3 eV can differ, since a flatter band nearby can outweigh that state.", "The rest of the states lies in shells that aren't named, such as most elements' outer s, or in no orbital, as between the atoms. Most metals' empty p shells aren't projected on, so their neighbours' counts and shares take in part of that weight.", "The d shell of Sc is wide enough to take in part of the neighbours' states, so its weight in the filled states can be too high.", "These states are calculated without spin–orbit coupling, which would split Te 5p.", "The remaining notes are on the crystal's structure and ground state.", "r²SCAN can choose the wrong magnetic order, or give one to a crystal that really has none."], "caution": "The crystal's structure or ground state is in some doubt; see the notes after the results.", "values": {"filled_shells": {"Cu 3d": {"electrons_per_atom": 8.9, "centre_eV": -3.74, "lower_mark_eV": -5.7, "upper_mark_eV": -1.7}, "Sc 3d": {"electrons_per_atom": 1.1, "centre_eV": -3.16, "lower_mark_eV": -6.1, "upper_mark_eV": -1.2}, "Te 5s": {"electrons_per_atom": 0.7, "centre_eV": -9.78, "lower_mark_eV": -10.0, "upper_mark_eV": -8.1}, "Te 5p": {"electrons_per_atom": 1.2, "centre_eV": -5.72, "lower_mark_eV": -6.6, "upper_mark_eV": -3.3}, "O 2p": {"electrons_per_atom": 5.0, "centre_eV": -2.74, "lower_mark_eV": -6.0, "upper_mark_eV": -0.8}}, "shares_within_0.3_eV_of_the_valence_band_top_percent": {"O 2p": 98, "Cu 3d": 1, "the rest": 1}, "shares_within_0.3_eV_of_the_conduction_band_bottom_percent": {"Cu 3d": 46, "O 2p": 45, "Sc 3d": 2, "Te 5p": 1, "the rest": 5}, "shares_of_the_highest_filled_state_percent": {"O 2p": 99}, "shares_of_the_lowest_empty_state_percent": {"Cu 3d": 47, "O 2p": 42, "Sc 3d": 3, "Te 5s": 1, "the rest": 6}}, "structure": {"cell": {"a": 4.656, "c": 9.206}, "sites": [["Cu", "2a", 0, 0, 0], ["Sc", "2a", 0, 0, 0.3285], ["Te", "2a", 0, 0, 0.665], ["O", "4c", 0.1846, 0.1846, 0.8277], ["O", "4c", 0.196, 0.196, 0.5097], ["O", "4c", 0.2061, 0.2061, 0.1616]], "relaxed_in": "r²SCAN", "starting_structure": "a calculated one from the Alexandria database"}, "ground_state": {"method": "r²SCAN", "program": "our DFT code", "energy_above_hull_meV_per_atom": 54, "magnetic_order": "antiferromagnetic"}, "notes_on_the_results": {"notes": ["The remaining notes are on the crystal's structure and ground state.", "Without a U, the gap in r²SCAN of a compound with moments on an open d shell can be several times too narrow."]}, "run_times": {"this_property": ["Our DFT code, r²SCAN single point with density of states (36 atoms, 112 k-points, 432-point k-mesh for the density of states, spin-polarised): 8.7 min on 16 vCPUs (Intel Xeon)."]}}